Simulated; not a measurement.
{"step": "H in the O vacancy → the vacancy + H on a nearby anion, in a cell of charge +1", "site": "a vacancy of O", "place": "0.5 Å into the amorphous Al₂O₃ from interface 1, ZnO(11-20) under amorphous Al₂O₃", "stack": "amorphous Al₂O₃ on ZnO(11-20)", "series": ["the reactions of one O vacancy (at O188, a vacancy of O) in a stack of amorphous Al₂O₃ on ZnO(11-20), by the reagent", "the step H in the O vacancy → the vacancy + H on a nearby anion, in a cell of charge +1, at the O vacancy of amorphous Al₂O₃ in a stack of amorphous Al₂O₃ on ZnO(11-20), by its depth at interface 1, ZnO(11-20) under amorphous Al₂O₃"], "model": "The clean cell has 253 atoms and is 11.2 × 10.4 Å in the plane. It repeats 13 Å of ZnO and 12 Å of amorphous Al₂O₃, with no vacuum. The periodic stack has 13 Å of ZnO(11-20), at its own lattice, and 12 Å of amorphous Al₂O₃, with two abrupt interfaces and no hydrogen. The glass was melted and quenched between the crystal's faces, with springs to keep the crystal whole, on the learned potential NEP89, and then annealed on the learned potential PET-MAD, while a restraint kept the layers from polarising along the normal. This one was chosen from 8 that r²SCAN relaxed, by their energies, gaps, built-in fields and odd coordinations. r²SCAN aged it by keeping whichever of 210 local disturbances lowered it without ordering the glass further, and relaxed its atoms and its period. One that lowered it by 0.3 eV, at rough settings, wasn't kept. It is one model of many possible local structures. The disorder of so small a cell leaves a built-in field of about 0.7 V/nm in the film, in HSE06, which shifts its levels with depth.", "method": "Plane-wave PAW DFT in our DFT code, with waves that fade out about a cutoff of 510 eV and end at 561, the one k-point (¼, ¼, ¼) and 0.01 eV of Gaussian smearing. A model of springs sketched routes for this step, with its possible partners and the sides from which they meet. A learned potential followed those, and proposed 4 routes. The meta-GGA r²SCAN took a single point at each one's top, and relaxed the ends of each, with all atoms free in a fixed lattice. It ran a climbing-image nudged elastic band of five inner images on 1 of them. That path dipped under an end, so it was run again from the dip. The screened hybrid HSE06 then relaxed that route's ends and band again. The values in the double range-separated hybrid HISS are single points on HSE06's structures. A charge's periodic images are removed by this study's own solution of Komsa and Pasquarello's model for layered dielectrics. A band edge is the bulk's in the same functional, lined up by the potential in its layer. Every functional's start, top and end were solved with a search for lower electronic states. This is one step at one site of one model, and another mechanism can be lower. The energies have no vibrations, tunnelling or temperature.", "known_errors": "Against 10 measured activation energies of H₂'s reaction with dangling bonds and of the H's loss, with zero-point terms, HSE06 was 0.35 eV off on average (16% of their size). That missed our marks, but beat predicting no change between like cases. The others' mean misses were: HISS 0.36 eV (17%), r²SCAN 0.39 eV (18%). At the Si and Ge of a channel, its barriers counted from H₂ in the gas were on average 0.33 eV too low (21%), and its energies to free an H atom 0.48 eV too high (18%). Some of the measured barriers count from H₂ dissolved in the oxide, which could move that first error by 0.1 eV (6%) either way. Those are all in Si, SiGe, SiC or SiO₂, and no other material's, passivant's or step's energy was checked. In 162 cases drawn at random, a wider search from another seed found a top over 0.1 eV lower in r²SCAN for 11, by up to 1.05 eV (65% of its barrier). In 124 cases, VASP's r²SCAN barrier on the same structures differed by 0.01 eV on average (0.9%).", "notes": ["The two paths differ in whether O120–Al152 changes, so some of the functionals' spread may come from that."], "conventions": "The reaction energy is the end's less the start's. Each is this route's own local minimum, with the reactants or the products side by side, and their lowest form can lie well under it. Atoms keep their numbers in the clean stack, but for added ones and the site's own H, which follow those, and z runs across the layers. Each near atom is given in one periodic image, so a bond may cross the cell's edge. An IAO charge is an atom's charge in our DFT code's intrinsic atomic orbitals. This thin cell's gap is wider than the bulk's, so it can hold a carrier on atoms that it would leave in a thick layer.", "bonds_in_HSE06": {"broken": ["Zn58–O222", "O120–Al152", "Al133–H254", "Al135–H254"], "formed": ["Zn58–Al133", "O114–H254", "Al178–O222"]}, "barrier_eV": {"HSE06": 2.65, "HISS": 2.94, "r²SCAN": 2.66}, "reverse_barrier_eV": {"HSE06": 0.74, "HISS": 0.75, "r²SCAN": 0.62}, "reaction_energy_eV": {"HSE06": 1.91, "HISS": 2.19, "r²SCAN": 2.04}, "agreement_of_the_functionals": {"spread_of_the_barrier": "0.29 eV, or 11% of HSE06's barrier", "all_give_the_reaction_energy_one_sign": true}, "paths": {"HSE06": {"distance_along_it_angstrom": [0.0, 0.77, 1.63, 2.26, 2.8, 3.42, 3.96], "uncorrected_energy_eV": [0.0, 0.57, 2.64, 2.31, 2.08, 1.97, 1.87], "lengths_angstrom": {"Zn58–Al133": [3.07, 3.1, 3.02, 2.92, 2.84, 2.76, 2.72], "Zn58–O222": [2.14, 2.11, 2.12, 2.17, 2.25, 2.62, 2.83], "O114–H254": [2.33, 2.0, 1.17, 0.97, 0.97, 0.97, 0.98], "O120–Al152": [2.0, 2.04, 2.09, 2.09, 2.11, 2.18, 2.3], "Al133–H254": [1.78, 1.76, 2.31, 2.75, 3.09, 3.17, 3.1], "Al135–H254": [1.68, 1.67, 1.8, 2.11, 2.37, 2.45, 2.45], "Al178–O222": [3.03, 3.05, 3.02, 2.95, 2.83, 2.33, 1.98]}}, "r²SCAN": {"distance_along_it_angstrom": [0.0, 0.72, 1.65, 2.2, 2.83, 3.39, 3.97], "uncorrected_energy_eV": [0.0, 0.48, 2.64, 2.42, 2.17, 2.11, 2.0], "lengths_angstrom": {"Zn58–Al133": [3.09, 3.11, 3.03, 2.97, 2.87, 2.77, 2.7], "Zn58–O222": [2.14, 2.11, 2.13, 2.16, 2.24, 2.56, 2.81], "O114–H254": [2.33, 2.03, 1.16, 0.98, 0.97, 0.98, 0.98], "Al133–H254": [1.77, 1.75, 2.36, 2.74, 3.15, 3.19, 3.11], "Al135–H254": [1.68, 1.66, 1.81, 2.1, 2.39, 2.44, 2.45], "Al178–O222": [3.05, 3.07, 3.03, 2.98, 2.85, 2.42, 1.99]}}}, "hydrogen's_vibrations_in_r²SCAN": {"moving_atoms_with_all_others_held": ["H254"], "harmonic_modes_per_cm": {"start": [661, 1017, 1873], "top": ["1076i", 948, 1479], "end": [806, 1036, 3388]}, "zero_point_energy_to_add_eV": {"barrier": {"H": -0.07, "D": -0.049}, "reverse_barrier": {"H": -0.174, "D": -0.123}, "reaction_energy": {"H": 0.104, "D": 0.074}}}, "rates": {"about": "Estimates as (kT/h) exp(−barrier/kT), with any zero-point term above, and with no entropy or tunnelling. They are for atoms that already lie as at that end, so the supply of a reactant isn't in them. A barrier under 0.15 eV has none, nor has a path with no top between its ends, or an end that is held or that lies over a dip. The isotope ratio is from the harmonic partition functions of the modes above. An error of 0.1 eV is a factor of 18 at 125 °C, and of 6 at 400 °C.", "forward at 125 °C": {"log10_per_second": {"HSE06": -19.7, "HISS": -23.4, "r²SCAN": -19.9}, "spread_in_decades": 3.7, "rate_over_that_with_D_for_every_moving_H": 2.0}, "forward at 400 °C": {"log10_per_second": {"HSE06": -6.2, "HISS": -8.3, "r²SCAN": -6.2}, "spread_in_decades": 2.1, "rate_over_that_with_D_for_every_moving_H": 1.6}, "reverse at 125 °C": {"log10_per_second": {"HSE06": 5.8, "HISS": 5.6, "r²SCAN": 7.3}, "spread_in_decades": 1.7, "rate_over_that_with_D_for_every_moving_H": 4.6}, "reverse at 400 °C": {"log10_per_second": {"HSE06": 8.9, "HISS": 8.8, "r²SCAN": 9.8}, "spread_in_decades": 1.0, "rate_over_that_with_D_for_every_moving_H": 2.6}}, "electrons_in_HSE06": {"gap of ZnO, eV": 2.52, "start": {"iao_charges": {"H254": -0.3, "Al133": 1.19, "Al135": 1.15, "Zn58": 1.49, "O114": -1.05}}, "top": {"iao_charges": {"H254": 0.19, "Al133": 0.97, "Al135": 0.9, "Zn58": 1.48, "O114": -0.97}, "localised orbitals over the valence edge of ZnO": [{"eV": 1.81, "spin": "both", "filling": 1.0, "largest_shares": {"H254": 0.25, "Al135": 0.15, "O114": 0.13, "Al133": 0.11}}]}, "end": {"iao_charges": {"H254": 0.4, "Al133": 0.83, "Al135": 0.9, "Zn58": 1.34, "O114": -0.85}, "localised orbitals over the valence edge of ZnO": [{"eV": 1.28, "spin": "both", "filling": 1.0, "largest_shares": {"Zn58": 0.19, "Al133": 0.17, "Al135": 0.16, "O222": 0.09}}]}}, "ends_in_HSE06": {"start": [{"atom": "H254", "bonds_angstrom": {"Al135": 1.685, "Al133": 1.778}, "bond_angles_degrees": [157.4]}, {"atom": "Al133", "bonds_angstrom": {"H254": 1.778, "O214": 1.788, "O194": 1.796, "O203": 1.86, "O222": 1.946}}, {"atom": "Al135", "bonds_angstrom": {"H254": 1.685, "O195": 1.789, "O227": 1.84, "O114": 1.842, "O184": 1.965}}, {"atom": "Zn58", "bonds_angstrom": {"O105": 1.932, "O196": 1.961, "O229": 1.977, "O222": 2.139}, "bond_angles_degrees": [82.0, 106.3, 111.2, 112.4, 114.9, 125.6]}, {"atom": "O114", "bonds_angstrom": {"Al134": 1.717, "Al135": 1.842, "Zn62": 1.915}, "bond_angles_degrees": [115.4, 121.7, 121.8]}], "end": [{"atom": "H254", "bonds_angstrom": {"O114": 0.975}}, {"atom": "Al133", "bonds_angstrom": {"O214": 1.776, "O194": 1.78, "O203": 1.857, "O222": 2.257, "Zn58": 2.724}}, {"atom": "Al135", "bonds_angstrom": {"O195": 1.792, "O227": 1.797, "O184": 1.843, "O114": 2.242}, "bond_angles_degrees": [75.0, 94.6, 97.9, 99.3, 123.5, 166.0]}, {"atom": "Zn58", "bonds_angstrom": {"O105": 1.985, "O196": 2.065, "O229": 2.092, "Al133": 2.724}, "bond_angles_degrees": [90.9, 95.8, 97.6, 105.1, 111.1, 147.5]}, {"atom": "O114", "bonds_angstrom": {"H254": 0.975, "Al134": 1.83, "Zn62": 2.027, "Al135": 2.242}, "bond_angles_degrees": [90.3, 107.0, 108.9, 112.0, 116.6, 118.5]}]}, "near_atoms_in_HSE06_angstrom": {"start": {"H254": [0.84, 0.99, -0.24], "O114": [-0.09, -1.13, -0.46], "Al135": [1.55, -0.5, 0.09], "Zn62": [-1.27, -0.07, -1.53], "Al133": [-0.09, 2.47, 0.08], "O195": [1.4, -1.57, 1.52], "O203": [-1.22, 1.91, -1.29], "Al134": [-0.36, -2.81, -0.22], "O214": [-0.55, 2.06, 1.76], "O227": [2.4, -0.82, -1.51], "O243": [-1.21, -0.42, 2.74], "O98": [-0.44, -0.62, -3.25], "O222": [1.77, 2.91, 0.44], "Zn54": [1.45, -0.08, -3.11], "O184": [3.21, 0.35, 0.71], "O212": [-3.16, -0.93, 1.26], "Al145": [-1.98, -2.04, 2.28], "O236": [-1.33, -3.27, 1.17], "O120": [1.21, -3.67, -0.21], "Al136": [2.9, 1.92, 1.41], "Al178": [0.57, 2.23, 3.14], "O105": [1.51, 1.93, -3.04], "O252": [-1.32, -3.34, -1.62], "Zn58": [2.51, 2.66, -1.55], "Zn57": [2.54, -2.81, -1.63], "Al143": [2.3, -3.3, 1.24], "O218": [3.66, -2.33, 0.75], "Zn64": [4.24, -0.07, -1.42], "Al152": [1.47, 4.81, 0.16]}, "top, those over 0.1 Å from the start": {"H254": [0.0, 0.0, 0.0], "O114": [-0.37, -1.04, -0.41], "Al135": [1.76, -0.35, 0.17], "Zn62": [-1.4, -0.04, -1.72], "Al133": [-0.04, 2.31, 0.07], "O184": [3.34, 0.4, 0.75]}, "end, those over 0.1 Å from the start": {"H254": [-0.59, -0.61, 0.66], "O114": [-0.33, -0.92, -0.23], "Al135": [1.77, -0.25, 0.12], "Zn62": [-1.41, -0.02, -1.69], "Al133": [-0.11, 2.38, -0.03], "O195": [1.41, -1.36, 1.47], "O203": [-1.3, 1.91, -1.37], "O214": [-0.63, 1.92, 1.61], "O222": [1.63, 3.05, 1.25], "O184": [3.34, 0.47, 0.79], "O120": [1.2, -3.5, -0.23], "Al136": [2.98, 1.97, 1.63], "Al178": [0.66, 2.38, 2.85], "O105": [1.46, 1.89, -3.2], "Zn58": [2.23, 2.31, -1.42], "Al152": [1.45, 4.7, 0.34]}}, "run_times": ["r²SCAN relaxation in our DFT code (253 atoms): 73 s on 16 vCPUs (AMD EPYC).", "r²SCAN single point with a search for lower states in our DFT code, 4 runs (253 atoms): 106 to 203 s each on 16 vCPUs (AMD EPYC, Intel Xeon).", "sketches of the reaction's routes from a model of springs: 10 s on 2 vCPUs (AMD EPYC).", "searches for saddles and their ends with a learned potential, and not DFT (253 atoms): 52 s on one shared H100.", "r²SCAN single point in our DFT code, 4 runs (253 atoms): 39 to 80 s each on 16 vCPUs (AMD EPYC, Intel Xeon).", "r²SCAN relaxation of a reaction's end in our DFT code, 10 runs (253 atoms): 60 to 127 s each on 16 vCPUs (AMD EPYC, Intel Xeon).", "r²SCAN elastic band in our DFT code, 2 runs (253 atoms): 690 to 842 s each on 16 vCPUs (Intel Xeon).", "HSE06 relaxation in our DFT code (253 atoms): 286 s on 16 vCPUs (AMD EPYC).", "HSE06 single point with a search for lower states in our DFT code, 4 runs (253 atoms): 31 to 45 s each on one H200.", "HSE06 relaxation of a reaction's end in our DFT code, 2 runs (253 atoms): 12 to 16 s each on one H200.", "HSE06 elastic band in our DFT code (253 atoms): 76 s on one H200.", "HISS single point with a search for lower states in our DFT code, 4 runs (253 atoms): 46 to 56 s each on one H200.", "r²SCAN displacements of hydrogen in our DFT code, 3 runs (253 atoms): 129 to 184 s each on 16 vCPUs (AMD EPYC, Intel Xeon)."]}